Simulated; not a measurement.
{"formula": "Na2CaCdSb2", "space_group": "Pmc2_1", "property": "relaxed structure and formation energy", "method": {"name": "r²SCAN+rVV10", "program": "dft"}, "notes": ["A learned potential took the relaxation's first steps, and DFT finished it. No distortion of lower symmetry was looked for, except any that an order of spins or orbitals brings, so the crystal may be unstable against one.", "The values with spin–orbit coupling rest on a further run, with no atom moved. All the others leave it out.", "The hull is built from a list of measured and predicted phases of these elements, in the same method. Most of those were relaxed by a learned potential and then loosely by DFT, which in a few left the potential's cell as it was.", "A label such as Na1 counts that element's sites, in the structure's order.", "The formation energy is relative to bcc Na, fcc Ca, hcp Cd and rhombohedral Sb.", "Our list of phases has no other structure of this formula, so none was compared.", "Without spin–orbit coupling, a narrow gap in r²SCAN+rVV10 of a compound of Sb, Te, Hg or Tl can be too wide as well as too narrow.", "With spin–orbit coupling a gap in r²SCAN+rVV10 is usually too narrow, so it needn't be nearer the real one than the gap without."], "structure": {"cell": {"a": 4.657, "b": 9.086, "c": 7.797}, "sites": [["Na", "2a", 0, 0.1702, 0], ["Na", "2b", 0.5, 0.079, 0.3196], ["Ca", "2a", 0, 0.4423, 0.3729], ["Cd", "2b", 0.5, 0.3123, 0.7124], ["Sb", "2a", 0, 0.1558, 0.6022], ["Sb", "2b", 0.5, 0.3806, 0.088]], "relaxed_in": "r²SCAN+rVV10", "before_relaxation": {"source": "a calculated one, made by putting other elements into a structure from the Materials Project or the Crystallography Open Database and relaxing it with the learned potential PET-OMat", "space_group": "Pmc2_1", "cell": {"a": 4.71, "b": 9.256, "c": 7.844}, "sites": [["Na", "2a", 0, 0.1727, 0], ["Na", "2b", 0.5, 0.0825, 0.3184], ["Ca", "2a", 0, 0.4404, 0.375], ["Cd", "2b", 0.5, 0.3109, 0.7119], ["Sb", "2a", 0, 0.1536, 0.5994], ["Sb", "2b", 0.5, 0.3828, 0.0888]]}}, "values": {"formation_energy_eV_per_atom": -0.739, "energy_above_hull_meV_per_atom": 0, "cohesive_energy_eV_per_atom": 2.64, "band_gap_eV": 0.82, "gap_is_direct": false, "least_direct_gap_eV": 0.85, "density_g_per_cm3": 4.45, "volume_Å3_per_atom": 27.49, "magnetic_order": "none", "formation_energy_with_spin_orbit_eV_per_atom": -0.74, "band_gap_with_spin_orbit_eV": 0.66, "least_direct_gap_with_spin_orbit_eV": 0.66, "dimensions_of_bonding": 3, "is_polar": true, "nearest_neighbours_Å": {"Cd–Sb": 2.86, "Na–Sb": 3.07, "Ca–Sb": 3.16}, "neighbours": {"Na1": "4 Sb (1 at 3.07, 2 at 3.09 and 1 at 3.10 Å), 2 Cd at 3.48 Å, 4 Na (2 at 3.51 and 2 at 3.54 Å) and 2 Ca at 3.66 and 3.82 Å", "Na2": "5 Sb (3 at 3.28 and 2 at 3.58 Å), 4 Na (2 at 3.51 and 2 at 3.54 Å) and 2 Cd at 3.65 and 3.73 Å", "Ca": "5 Sb (1 at 3.16, 2 at 3.27 and 2 at 3.29 Å), 4 Cd (2 at 3.46 and 2 at 3.72 Å) and 2 Na at 3.66 and 3.82 Å", "Cd": "4 Sb (2 at 2.86, 1 at 2.95 and 1 at 2.99 Å), 4 Ca (2 at 3.46 and 2 at 3.72 Å) and 4 Na (2 at 3.48, 1 at 3.65 and 1 at 3.73 Å)", "Sb1": "2 Cd at 2.86 Å, 6 Na at 3.07 to 3.58 Å and 1 Ca at 3.16 Å", "Sb2": "2 Cd at 2.95 and 2.99 Å, 3 Na (2 at 3.09 and 1 at 3.28 Å) and 4 Ca (2 at 3.27 and 2 at 3.29 Å)"}, "lowest_mixture_of_other_formulas": [{"formula": "NaCa2Cd2Sb3", "space_group": "Pnma", "share_of_atoms": 0.667, "formation_energy_eV_per_atom": -0.765, "structure_is_by_analogy": true}, {"formula": "Na3Sb", "space_group": "P6_3/mmc", "share_of_atoms": 0.333, "formation_energy_eV_per_atom": -0.56, "structure_is_from": "the Materials Project"}], "energy_above_that_mixture_meV_per_atom": -43}, "notes_on_the_results": {"notes": ["The relaxed crystal is itself among the listed phases, one from Alexandria.", "No moments survive from a start with parallel spins.", "The band gap is indirect, from the zone-boundary point k = (0, 0.5, 0) to Γ. The least direct gap lies at Γ. Here k is in the reciprocal axes of the conventional cell."], "on_the_method": {"known_error": "On compounds with a large volume per atom in our tests, it missed measured formation enthalpies by 0.06 eV per atom and volumes by 1.7% on average. Its competing phases and elements may have used any of our builds. Put on one zero, their energies agreed within 0.13 meV per atom in nine of ten, but about one magnetic run in fifty ended in another state."}}, "run_times": {"relaxation_and_ground_state": ["The learned potential PET-MAD, first guess at the structure, which DFT may not use (12 atoms): 12 s on 4 vCPUs (AMD EPYC).", "r²SCAN+rVV10 single point, 4 runs (12 atoms): from 13 s (54 k-points) to 28 s (112 k-points) on 4 vCPUs (AMD EPYC), summing to 80 s.", "r²SCAN+rVV10 relaxation (12 atoms, 60 k-points, 5 steps): 12 s on 16 vCPUs (AMD EPYC).", "r²SCAN+rVV10 single point with band energies (12 atoms, 72 k-points, bands at 87 k-points): 16 s on 16 vCPUs (AMD EPYC).", "r²SCAN+rVV10 single point with band energies (12 atoms, 72 k-points, bands at 8 k-points): 19 s on 4 vCPUs (AMD EPYC).", "r²SCAN+rVV10+SOC single point with band energies, 2 runs (12 atoms, 54 k-points): 19 s (bands at 12 k-points) and 25 s (with a search for the band edges over many further k-points) on 16 vCPUs.", "Together these used 27 vCPU-minutes."]}}